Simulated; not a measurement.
{"formula": "NbIBr3", "space_group": "Immm", "property": "electric field gradients and quadrupole couplings", "method": {"name": "r²SCAN+rVV10", "program": "dft", "known_error": "In our tests on 74 crystals, 83 quadrupole couplings of various elements lay typically 10% from the measured ones, and within 25% four times in five, though small ones can be far off."}, "notes": ["The gradients are for atoms at rest. Vzz is the tensor's principal value of largest size. A coupling is the size of eQVzz/h, for the isotope's tabulated quadrupole moment Q (Stone, IAEA, INDC(NDS)-0833, 2021). A site's number counts its element's sites in the structure's order.", "Spin–orbit coupling is left out, which can move the gradients at and beside I. In our tests it moved some heavy elements' by next to nothing, and Bi's in Bi₂Se₃ by over half."], "caution": "The crystal's structure or ground state is in some doubt; see the notes after the results.", "values": {"sites": {"Nb": {"Vzz_1e21_V_per_m2": 1.26, "asymmetry": 0.02, "isotope": "93Nb", "quadrupole_coupling_size_MHz": 9.76, "highest_NQR_line_MHz": 1.63}, "I": {"Vzz_1e21_V_per_m2": -42.0, "asymmetry": 0.32, "isotope": "127I", "quadrupole_coupling_size_MHz": 698, "highest_NQR_line_MHz": 205}, "Br1": {"Vzz_1e21_V_per_m2": -17.6, "asymmetry": 0.06, "Vzz_axis": "along b", "isotope": "79Br", "quadrupole_coupling_size_MHz": 132, "highest_NQR_line_MHz": 65.8}, "Br2": {"Vzz_1e21_V_per_m2": 12.5, "asymmetry": 0.24, "Vzz_axis": "towards a neighbouring Nb", "isotope": "79Br", "quadrupole_coupling_size_MHz": 93.6, "highest_NQR_line_MHz": 47.2}}}, "structure": {"cell": {"a": 7.411, "b": 8.531, "c": 9.799}, "sites": [["Nb", "4e", 0.2922, 0, 0], ["I", "4i", 0, 0, 0.1991], ["Br", "4j", 0.5, 0, 0.2106], ["Br", "8n", 0.2575, 0.2876, 0]], "relaxed_in": "r²SCAN+rVV10", "starting_structure": "a calculated one, made by putting other elements into a structure from the Materials Project or the Crystallography Open Database and relaxing it with the learned potential PET-OMat"}, "ground_state": {"method": "r²SCAN+rVV10", "program": "dft", "energy_above_hull_meV_per_atom": 4, "magnetic_order": "none"}, "notes_on_the_results": {"notes": ["By Löwdin's projections, Br1's p orbital along the axis of Vzz holds 1.80 electrons, and the two across it 1.66 each on average; Br2's p orbital along the axis of Vzz holds 1.67 electrons, and the two across it 1.79 each on average. These counts move charge from anions to cations, so they compare only between sites with like neighbours, and to about 0.03 electron. In our tests an imbalance of under 0.2 electron followed the gradient poorly.", "The remaining notes are on the crystal's structure and ground state.", "At its size, the gap in r²SCAN+rVV10 is typically 20 to 40% too narrow, by our tests, and can be under half the real one."]}, "run_times": {"this_property": ["r²SCAN+rVV10 single point with electric field gradients (10 atoms, 5×5×5 k-mesh): 31 s on 4 vCPUs (Intel Xeon).", "r²SCAN+rVV10 single point (10 atoms, 5×5×5 k-mesh): 69 s on 4 vCPUs (Intel Xeon).", "Together these used 6.7 vCPU-minutes."]}}